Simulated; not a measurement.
{"formula": "Ho(OH)3", "space_group": "P6_3/m", "property": "large polarons", "method": {"name": "r²SCAN, by Fröhlich's model and Feynman's solution of it, from the band masses, the Born charges and the vibrations at Γ", "program": "our DFT code", "known_error": "In our tests on six simple semiconductors and halides, the electrons' coupling lay within 20% of the value that follows from measurements in five (listed by Devreese, arXiv:cond-mat/0004497) and was half of it in CuCl (whose measured phonon we took from memory), and holes, edges of d or f bands and compounds of Pb, Bi or Po weren't tested; none of those tests used our PAW files with 4f in the core."}, "notes": ["With 4f held in the core, the band edges are those of the other electrons, and the real crystal may have a 4f level between them.", "Masses are in electron masses, at the polar phonons' energy from each band edge, and α is the Fröhlich coupling. The model leaves out short-range forces, which can trap a carrier whatever its α.", "The remaining notes are on the crystal's structure and ground state.", "Ho is calculated as trivalent, with its 4f electrons held in the core, so their moment and levels are left out. Its PAW file is pslibrary's, regenerated with an added f projector that was set by agreement with VASP.", "The gap in r²SCAN is usually too narrow, but the 4f levels that are left out, above all Pr's and Tb's, can really lie inside a wide gap, and make the real one narrower still."], "caution": "Some of these results are doubtful; see the notes after them.", "structure": {"cell": {"a": 6.231, "c": 3.501}, "sites": [["Ho", "2c", "1/3", "2/3", 0.25], ["O", "6h", 0.396, 0.0842, 0.25], ["H", "6h", 0.2764, 0.1389, 0.25]], "relaxed_in": "r²SCAN", "starting_structure": "a measured one from the Crystallography Open Database"}, "values": {"electron_frohlich_coupling": 2.88, "electron_polaron_binding_meV": 185, "electron_polaron_mass_m_e": 1.1, "hole_frohlich_coupling": 4.24, "hole_polaron_binding_meV": 275, "hole_polaron_mass_m_e": null, "mean_longitudinal_polar_phonon_meV": 62}, "ground_state": {"method": "r²SCAN", "program": "our DFT code", "energy_above_hull_meV_per_atom": 0, "magnetic_order_without_4f_moments": "none"}, "notes_on_the_results": {"notes": ["ε∞ is 3.15 and ε₀ is too large to be sure of, and 1/ε∞ − 1/ε₀, as a mean over directions, is 0.253. The longitudinal polar modes that screen most lie between 42 and 98 meV.", "Electrons, at Γ: the conductivity mass is 0.59, and α uses ⟨√m⟩² = 0.57. Summed over the polar modes, α is 2.88, and with a mean phonon of 62 meV the length √(ħ/2mω) is 10.4 Å. The polaron is bound by 185 meV, and its mass is 1.1.", "Holes, at Γ: the conductivity mass is 1.2, and α uses ⟨√m⟩² = 1.3. Summed over the polar modes, α is 4.24, and with a mean phonon of 61 meV the length √(ħ/2mω) is 7.0 Å. The polaron is bound by 275 meV, and its mass is 4.2. With the band's anisotropy, the coupling adds to the polaron's mass, to first order, as α = 5.23 would in a round band. By direction and band, the masses run from about 0.51 to 2.1 or more, so one mass stands for them only roughly. The band is no ellipsoid, and by a rough estimate its warping could change the polaron's mass by over a fifth. So the polaron's mass counts as no value.", "Each band within 0.12 eV of an edge is calculated out to 0.4 Å⁻¹ from it, and interpolated smoothly between the calculated directions. The conductivity mass is from the carriers' mean squared speed in those bands, by Boltzmann's weights. Their kT is set to two fifths of the phonons' energy, so that a parabolic band's current would be carried at that energy.", "For the coupling and the range of masses, a band is taken as a parabola in each direction, which understates α and the polaron's mass where it flattens further out. Where it doesn't reach the phonons' energy, the parabola is fitted where it comes nearest to that, and is rough. In the coupling, a split-off band counts by its Boltzmann factor at 300 K, or is left out if it's over 0.04 eV away and flat in some direction. A polaron's mass is the conductivity mass times the factor that Feynman's whole solution gives for the ellipsoid that best fits its band.", "The remaining notes are on the crystal's structure and ground state.", "Learned potentials relaxed some other structures of this formula and put them higher, and DFT didn't calculate them, so one may still be lower."]}, "run_times": {"this_property": ["Our DFT code, r²SCAN DFPT Γ-point phonons, permittivity and Born charges with their ground state (14 atoms, 112 k-points): 73 s on 16 vCPUs (AMD EPYC).", "Our DFT code, r²SCAN single point with band energies (14 atoms, 112 k-points, bands at 49 k-points): 12 s on 4 vCPUs (Intel Xeon).", "Together these used 20 vCPU-minutes."]}}